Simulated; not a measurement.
{"material": "Zr(0001) on LiYF₄(112) (scheelite structure)", "family": "metal films on oxides and halides", "design": {"metal": "Zr(0001)", "substrate": "LiYF4(112)"}, "interface": "Zr(0001) on LiYF₄(112) (scheelite structure)", "metal_structure": "hcp", "model": "A clean film on a clean face, at 0 K. It is strained to a common cell with at least six of its atoms to a layer, and never to a smaller one or a multiple of that, even where the two lattices match, so it usually meets the face at many different sites. The work of adhesion is the work to part them, or twice the metal's surface energy if that is less. The contact angle follows from it by the Young–Dupré equation.", "method": "r²SCAN+rVV10 with PAW at 450 eV, in the DFT code. The learned potential PET-MAD searched for the face's reconstruction and the film's placing, and DFT relaxed the lowest that it found, with the ceramic's lower half held and the film's outer layers rigid. There is no dipole correction. Each material's crystal and surface energy, and an insulator's band edges, were calculated once beforehand, and aren't among this design's timed runs.", "check_against_measurements": {"summary": "The work of adhesion was compared with published wetting, mostly read at second hand (Harding 1970, Ogino 1973, Li 1992, Gladkikh 2015, and others). Nearly all is of liquid drops, whose works were divided by 0.78, the median ratio of the liquids' measured tensions to the calculated surface energies. On 46 pairs, changes were 0.73 J/m² off, against 0.84 for predicting none, but changes of substrate alone were no better than predicting none, and Fe, Co and Ni on silica came out about 1 J/m² too low. So the least change is supported only for a change of metal. A single contact angle, fitted to all pairs, does better, at 0.60. Pairs that reacted in the laboratory were left out, though some are allowed here, such as Ti on MgO. The angle was not scored, and the height and the barrier are unchecked. Three pairs that were found later, on Y₂O₃ and BaTiO₃, were missed by 0.4 to 0.6 J/m², and leave those figures nearly as they are. Only 16 of the listed crystals were compared, so the rest are unchecked, as are films of Sb, Bi and compounds.", "properties": {"work of adhesion": {"bar": "missed, with an error in a change of 0.73 J/m² where at most 0.45 was allowed, and 73% of signs right where 80% were needed", "least_change_taken_as_resolved": "0.8 J/m²"}}, "failed": {"a work of adhesion's change between two substrates": "an error in a change of 0.68 J/m², against a bar of 0.45 and 0.60 for predicting no change"}}, "work_of_adhesion_J_per_m2": 0.97, "work_to_part_J_per_m2": 0.97, "work_to_part_before_sides_relax_J_per_m2": 1.53, "work_to_part_by_PET_MAD_J_per_m2": 0.8, "given_back_as_sides_relax_J_per_m2": {"film": 0.15, "ceramic": 0.41}, "contact_angle_degrees": 120, "metal_surface_energy_J_per_m2": 1.95, "ceramic_surface_energy_mean_of_both_faces_J_per_m2": 0.75, "first_layer_above_highest_ceramic_atom_angstrom": 1.81, "first_layer_to_nearest_ceramic_atom": {"Zr–F": {"least_angstrom": 2.15, "mean_angstrom": 2.8, "film_atoms": 16, "film_atoms_near_the_least": 9, "near_means_within_angstrom": 0.35}, "Zr–Li": {"least_angstrom": 3.25, "mean_angstrom": 3.89, "film_atoms": 16, "film_atoms_near_the_least": 5, "near_means_within_angstrom": 0.35}, "Zr–Y": {"least_angstrom": 3.31, "mean_angstrom": 3.83, "film_atoms": 16, "film_atoms_near_the_least": 4, "near_means_within_angstrom": 0.35}}, "in_the_top_angstrom_of_a_cell_of_the_bare_face": "4 F", "area_angstrom2": 140.8, "film_principal_strains": [-0.0007, -0.0276], "angle_as_laid_between_film_shortest_in_plane_bond_and_face_shortest_repeat_degrees": 0.0, "k_mesh": [4, 1, 1], "electron_barrier_with_HSE06_edges_eV": 3.19, "ceramic_HSE06_gap_on_its_mesh_eV": 10.41, "barrier_range_over_the_middle_atoms_eV": 0.69, "barrier_definition": "The bulk's HSE06 conduction edge, lined up on the electrostatic potential at the slab's middle atoms, less the slab's r²SCAN+rVV10 Fermi level. The range is the span of those atoms' line-ups. That span is between single sites of a thin, relaxed slab, and isn't the mean's error. In 173 test designs the innermost atoms alone moved the mean by at most about 0.25 eV.", "bulk_HSE06_and_r2SCAN_edges_seconds_on_16_CPUs": 134, "crystals": ["LiYF₄ is indexed in I41/a, with a = 5.135 Å, c = 10.692 Å, as DFT relaxed it. It started from the Crystallography Open Database's entry 2001129, which PET-MAD relaxed first."], "structure_relaxed_by_PET_MAD": {"cell_angstrom": [[0.0, 6.462, 0.0], [-21.784, 0.0, 0.0], [0.0, 0.0, 29.342]], "elements": ["F", "F", "F", "F", "F", "F", "F", "F", "F", "F", "F", "F", "Li", "Li", "Li", "Li", "Li", "Li", "Y", "Y", "Y", "Y", "Y", "Y", "F", "F", "F", "F", "F", "F", "F", "F", "F", "F", "F", "F", "F", "F", "F", "F", "F", "F", "F", "F", "F", "F", "F", "F", "Li", "Li", "Li", "Li", "Li", "Li", "Y", "Y", "Y", "Y", "Y", "Y", "F", "F", "F", "F", "F", "F", "F", "F", "F", "F", "F", "F", "F", "F", "F", "F", "F", "F", "F", "F", "F", "F", "F", "F", "Li", "Li", "Li", "Li", "Li", "Li", "Y", "Y", "Y", "Y", "Y", "Y", "F", "F", "F", "F", "F", "F", "F", "F", "F", "F", "F", "F", "Zr", "Zr", "Zr", "Zr", "Zr", "Zr", "Zr", "Zr", "Zr", "Zr", "Zr", "Zr", "Zr", "Zr", "Zr", "Zr", "Zr", "Zr", "Zr", "Zr", "Zr", "Zr", "Zr", "Zr", "Zr", "Zr", "Zr", "Zr", "Zr", "Zr", "Zr", "Zr", "Zr", "Zr", "Zr", "Zr", "Zr", "Zr", "Zr", "Zr", "Zr", "Zr", "Zr", "Zr", "Zr", "Zr", "Zr", "Zr", "Zr", "Zr", "Zr", "Zr", "Zr", "Zr", "Zr", "Zr", "Zr", "Zr", "Zr", "Zr", "Zr", "Zr", "Zr", "Zr"], "positions_angstrom": [[-1.198, 0.809, 5.5], [-8.459, 0.809, 5.5], [-15.721, 0.809, 5.5], [-5.635, 1.029, 5.938], [-12.896, 1.029, 5.938], [-20.157, 1.029, 5.938], [-3.721, 5.167, 5.834], [-10.982, 5.167, 5.834], [-18.244, 5.167, 5.834], [-7.106, 4.51, 6.214], [-14.367, 4.51, 6.214], [-21.628, 4.51, 6.214], [-5.363, 5.692, 6.499], [-12.624, 5.692, 6.499], [-19.885, 5.692, 6.499], [-3.734, 2.269, 6.659], [-10.995, 2.269, 6.659], [-18.256, 2.269, 6.659], [-1.832, 5.529, 6.69], [-9.093, 5.529, 6.69], [-16.354, 5.529, 6.69], [-21.757, 2.245, 6.705], [-7.234, 2.245, 6.705], [-14.495, 2.245, 6.705], [-2.033, 3.228, 6.669], [-9.295, 3.228, 6.669], [-16.556, 3.228, 6.669], [-5.236, 2.961, 7.533], [-12.498, 2.961, 7.533], [-19.759, 2.961, 7.533], [-3.098, 0.779, 7.56], [-10.359, 0.779, 7.56], [-17.621, 0.779, 7.56], [-0.351, 0.409, 7.892], [-7.612, 0.409, 7.892], [-14.873, 0.409, 7.892], [-5.026, 5.452, 8.483], [-12.287, 5.452, 8.483], [-19.549, 5.452, 8.483], [-2.23, 5.169, 8.842], [-9.491, 5.169, 8.842], [-16.752, 5.169, 8.842], [-0.229, 3.07, 8.804], [-7.491, 3.07, 8.804], [-14.752, 3.07, 8.804], [-3.422, 2.619, 9.544], [-10.683, 2.619, 9.544], [-17.945, 2.619, 9.544], [-1.815, 3.574, 9.684], [-9.077, 3.574, 9.684], [-16.338, 3.574, 9.684], [0.0, 0.343, 9.683], [-7.261, 0.343, 9.683], [-14.523, 0.343, 9.683], [-5.446, 3.574, 9.684], [-12.707, 3.574, 9.684], [-19.969, 3.574, 9.684], [-3.631, 0.343, 9.683], [-10.892, 0.343, 9.683], [-18.153, 0.343, 9.683], [-5.653, 1.27, 10.032], [-12.916, 1.307, 9.914], [-20.194, 1.321, 9.867], [-1.597, 0.769, 10.644], [-8.874, 0.797, 10.584], [-16.132, 0.811, 10.613], [-6.823, 5.151, 10.576], [-14.158, 5.166, 10.513], [-21.322, 5.208, 10.65], [-4.015, 4.951, 10.911], [-11.373, 4.965, 10.906], [-18.56, 4.923, 10.838], [-1.39, 3.496, 11.688], [-8.578, 3.27, 11.544], [-16.157, 3.446, 11.591], [-5.817, 3.109, 11.833], [-13.232, 3.171, 11.923], [-20.364, 3.186, 11.976], [-3.765, 1.025, 11.971], [-11.132, 1.061, 11.962], [-18.41, 1.087, 11.85], [-7.007, 0.414, 12.604], [-14.37, 0.646, 12.607], [-21.49, 0.661, 12.666], [-5.537, 1.367, 12.182], [-12.726, 1.549, 12.769], [-19.863, 1.602, 12.876], [-3.433, 4.572, 12.653], [-10.931, 4.868, 12.687], [-17.955, 4.443, 12.475], [-1.754, 1.558, 12.774], [-9.101, 1.425, 12.767], [-16.462, 1.499, 12.765], [-21.53, 4.877, 12.851], [-7.219, 4.648, 12.735], [-14.573, 4.846, 12.644], [-1.931, 5.704, 13.294], [-9.238, 5.651, 12.691], [-16.605, 5.713, 12.846], [-5.098, 4.795, 13.597], [-12.597, 5.308, 13.578], [-19.342, 5.342, 13.383], [-3.023, 3.081, 13.818], [-10.318, 3.317, 13.549], [-18.003, 2.89, 13.714], [-0.471, 3.139, 14.128], [-7.521, 2.647, 13.776], [-15.296, 3.126, 13.87], [-4.968, 4.369, 15.737], [-4.935, 7.401, 16.286], [-7.669, 5.688, 16.288], [-7.574, 9.029, 15.976], [-10.3, 3.696, 15.699], [-10.364, 7.073, 16.296], [-12.896, 5.449, 15.775], [-13.016, 8.63, 16.345], [-15.5, 3.74, 16.015], [-15.848, 6.786, 16.254], [-18.75, 5.613, 15.506], [-18.434, 8.625, 15.838], [-21.131, 3.968, 16.206], [-21.243, 7.139, 16.174], [-23.978, 5.989, 15.777], [-24.034, 9.002, 15.918], [-4.051, 5.626, 18.596], [-4.038, 8.931, 18.627], [-6.814, 7.235, 18.699], [-6.72, 3.955, 18.649], [-9.518, 5.452, 18.667], [-9.507, 8.776, 18.619], [-12.261, 7.1, 18.729], [-12.194, 3.928, 18.599], [-14.899, 5.431, 18.639], [-15.019, 8.719, 18.68], [-17.734, 7.18, 18.591], [-17.7, 4.057, 18.293], [-20.365, 5.625, 18.664], [-20.378, 8.86, 18.665], [-23.172, 7.335, 18.552], [-23.12, 4.139, 18.5], [-4.914, 3.971, 21.273], [-4.914, 7.202, 21.273], [-7.637, 5.586, 21.273], [-7.637, 8.818, 21.273], [-10.36, 3.971, 21.273], [-10.36, 7.202, 21.273], [-13.083, 5.586, 21.273], [-13.083, 8.818, 21.273], [-15.806, 3.971, 21.273], [-15.806, 7.202, 21.273], [-18.529, 5.586, 21.273], [-18.529, 8.818, 21.273], [-21.252, 3.971, 21.273], [-21.252, 7.202, 21.273], [-23.975, 5.586, 21.273], [-23.975, 8.818, 21.273], [-4.006, 5.586, 23.842], [-4.006, 8.818, 23.842], [-6.729, 7.202, 23.842], [-6.729, 3.971, 23.842], [-9.452, 5.586, 23.842], [-9.452, 8.818, 23.842], [-12.175, 7.202, 23.842], [-12.175, 3.971, 23.842], [-14.898, 5.586, 23.842], [-14.898, 8.818, 23.842], [-17.621, 7.202, 23.842], [-17.621, 3.971, 23.842], [-20.344, 5.586, 23.842], [-20.344, 8.818, 23.842], [-23.067, 7.202, 23.842], [-23.067, 3.971, 23.842]]}, "structure_relaxed_by_DFT": {"cell_angstrom": [[0.0, 6.462, 0.0], [-21.784, 0.0, 0.0], [0.0, 0.0, 29.342]], "elements": ["F", "F", "F", "F", "F", "F", "F", "F", "F", "F", "F", "F", "Li", "Li", "Li", "Li", "Li", "Li", "Y", "Y", "Y", "Y", "Y", "Y", "F", "F", "F", "F", "F", "F", "F", "F", "F", "F", "F", "F", "F", "F", "F", "F", "F", "F", "F", "F", "F", "F", "F", "F", "Li", "Li", "Li", "Li", "Li", "Li", "Y", "Y", "Y", "Y", "Y", "Y", "F", "F", "F", "F", "F", "F", "F", "F", "F", "F", "F", "F", "F", "F", "F", "F", "F", "F", "F", "F", "F", "F", "F", "F", "Li", "Li", "Li", "Li", "Li", "Li", "Y", "Y", "Y", "Y", "Y", "Y", "F", "F", "F", "F", "F", "F", "F", "F", "F", "F", "F", "F", "Zr", "Zr", "Zr", "Zr", "Zr", "Zr", "Zr", "Zr", "Zr", "Zr", "Zr", "Zr", "Zr", "Zr", "Zr", "Zr", "Zr", "Zr", "Zr", "Zr", "Zr", "Zr", "Zr", "Zr", "Zr", "Zr", "Zr", "Zr", "Zr", "Zr", "Zr", "Zr", "Zr", "Zr", "Zr", "Zr", "Zr", "Zr", "Zr", "Zr", "Zr", "Zr", "Zr", "Zr", "Zr", "Zr", "Zr", "Zr", "Zr", "Zr", "Zr", "Zr", "Zr", "Zr", "Zr", "Zr", "Zr", "Zr", "Zr", "Zr", "Zr", "Zr", "Zr", "Zr"], "positions_angstrom": [[-1.198, 0.809, 5.5], [-8.459, 0.809, 5.5], [-15.721, 0.809, 5.5], [-5.635, 1.029, 5.938], [-12.896, 1.029, 5.938], [-20.157, 1.029, 5.938], [-3.721, 5.167, 5.834], [-10.982, 5.167, 5.834], [-18.244, 5.167, 5.834], [-7.106, 4.51, 6.214], [-14.367, 4.51, 6.214], [-21.628, 4.51, 6.214], [-5.363, 5.692, 6.499], [-12.624, 5.692, 6.499], [-19.885, 5.692, 6.499], [-3.734, 2.269, 6.659], [-10.995, 2.269, 6.659], [-18.256, 2.269, 6.659], [-1.832, 5.529, 6.69], [-9.093, 5.529, 6.69], [-16.354, 5.529, 6.69], [-21.757, 2.245, 6.705], [-7.234, 2.245, 6.705], [-14.495, 2.245, 6.705], [-2.033, 3.228, 6.669], [-9.295, 3.228, 6.669], [-16.556, 3.228, 6.669], [-5.236, 2.961, 7.533], [-12.498, 2.961, 7.533], [-19.759, 2.961, 7.533], [-3.098, 0.779, 7.56], [-10.359, 0.779, 7.56], [-17.621, 0.779, 7.56], [-0.351, 0.409, 7.892], [-7.612, 0.409, 7.892], [-14.873, 0.409, 7.892], [-5.026, 5.452, 8.483], [-12.287, 5.452, 8.483], [-19.549, 5.452, 8.483], [-2.23, 5.169, 8.842], [-9.491, 5.169, 8.842], [-16.752, 5.169, 8.842], [-0.229, 3.07, 8.804], [-7.491, 3.07, 8.804], [-14.752, 3.07, 8.804], [-3.422, 2.619, 9.544], [-10.683, 2.619, 9.544], [-17.945, 2.619, 9.544], [-1.815, 3.574, 9.684], [-9.077, 3.574, 9.684], [-16.338, 3.574, 9.684], [0.0, 0.343, 9.683], [-7.261, 0.343, 9.683], [-14.523, 0.343, 9.683], [-5.446, 3.574, 9.684], [-12.707, 3.574, 9.684], [-19.969, 3.574, 9.684], [-3.631, 0.343, 9.683], [-10.892, 0.343, 9.683], [-18.153, 0.343, 9.683], [-5.64, 1.292, 9.857], [-12.915, 1.31, 9.834], [-20.191, 1.323, 9.806], [-1.603, 0.754, 10.594], [-8.885, 0.825, 10.509], [-16.147, 0.833, 10.526], [-6.832, 5.156, 10.521], [-14.154, 5.154, 10.489], [-21.328, 5.197, 10.576], [-4.01, 4.944, 10.892], [-11.369, 4.963, 10.876], [-18.562, 4.922, 10.815], [-1.329, 3.418, 11.643], [-8.603, 3.309, 11.491], [-16.132, 3.394, 11.557], [-5.877, 3.09, 11.777], [-13.224, 3.155, 11.879], [-20.332, 3.197, 11.922], [-3.782, 1.065, 11.917], [-11.141, 1.07, 11.89], [-18.418, 1.08, 11.811], [-7.014, 0.459, 12.5], [-14.38, 0.629, 12.488], [-21.47, 0.666, 12.573], [-5.468, 1.484, 12.611], [-12.752, 1.524, 12.731], [-19.861, 1.625, 12.827], [-3.411, 4.608, 12.639], [-10.934, 4.904, 12.659], [-17.982, 4.425, 12.478], [-1.758, 1.508, 12.777], [-9.105, 1.465, 12.714], [-16.455, 1.467, 12.74], [-21.568, 4.877, 12.788], [-7.248, 4.698, 12.685], [-14.578, 4.814, 12.648], [-1.902, 5.68, 13.056], [-9.258, 5.695, 12.616], [-16.605, 5.683, 12.669], [-5.117, 4.742, 13.521], [-12.58, 5.353, 13.503], [-19.355, 5.323, 13.388], [-2.978, 3.124, 13.791], [-10.311, 3.346, 13.484], [-18.013, 2.868, 13.682], [-0.384, 3.145, 14.143], [-7.523, 2.698, 13.704], [-15.311, 3.096, 13.873], [-4.95, 4.279, 15.623], [-4.996, 7.381, 16.242], [-7.632, 5.675, 16.249], [-7.61, 9.023, 15.878], [-10.364, 3.669, 15.612], [-10.28, 7.144, 16.24], [-12.861, 5.498, 15.694], [-13.038, 8.657, 16.247], [-15.491, 3.864, 15.982], [-15.823, 6.83, 16.172], [-18.754, 5.653, 15.482], [-18.433, 8.663, 15.821], [-21.103, 3.992, 16.107], [-21.306, 7.128, 16.102], [-24.042, 5.991, 15.912], [-24.039, 8.987, 15.885], [-4.126, 5.656, 18.501], [-4.034, 9.058, 18.485], [-6.903, 7.314, 18.617], [-6.709, 3.973, 18.557], [-9.566, 5.427, 18.565], [-9.531, 8.856, 18.549], [-12.304, 7.075, 18.611], [-12.226, 3.932, 18.495], [-14.893, 5.437, 18.55], [-15.074, 8.744, 18.567], [-17.756, 7.197, 18.517], [-17.72, 4.085, 18.241], [-20.365, 5.662, 18.569], [-20.394, 8.883, 18.535], [-23.224, 7.419, 18.514], [-23.126, 4.218, 18.358], [-4.869, 3.967, 21.199], [-4.869, 7.198, 21.199], [-7.592, 5.582, 21.199], [-7.592, 8.814, 21.199], [-10.315, 3.967, 21.199], [-10.315, 7.198, 21.199], [-13.038, 5.582, 21.199], [-13.038, 8.814, 21.199], [-15.761, 3.967, 21.199], [-15.761, 7.198, 21.199], [-18.484, 5.582, 21.199], [-18.484, 8.814, 21.199], [-21.207, 3.967, 21.199], [-21.207, 7.198, 21.199], [-23.93, 5.582, 21.199], [-23.93, 8.814, 21.199], [-3.961, 5.582, 23.768], [-3.961, 8.814, 23.768], [-6.684, 7.198, 23.768], [-6.684, 3.967, 23.768], [-9.407, 5.582, 23.768], [-9.407, 8.814, 23.768], [-12.13, 7.198, 23.768], [-12.13, 3.967, 23.768], [-14.853, 5.582, 23.768], [-14.853, 8.814, 23.768], [-17.576, 7.198, 23.768], [-17.576, 3.967, 23.768], [-20.299, 5.582, 23.768], [-20.299, 8.814, 23.768], [-23.022, 7.198, 23.768], [-23.022, 3.967, 23.768]]}, "notes_on_the_results": {"warnings": ["The ceramic's top, from which the height is taken, is at its highest F, and 0.27 Å above the bare face's. Of the atoms in its outer 1 Å, 3 of 12 F have risen by 0.25 to 0.36 Å, 4 of 12 F have sunk by 0.15 to 0.54 Å and 2 of 2 Li have sunk by 0.21 to 0.24 Å. The rest have kept their heights within 0.1 Å."]}, "run_times": ["search of a film's placings with PET-MAD (172 atoms): 149 s on 16 vCPUs (AMD EPYC).", "r²SCAN+rVV10 relaxation of a slab, 5 runs (64 to 172 atoms): 51 to 704 s each on 16 vCPUs (AMD EPYC, Intel Xeon).", "r²SCAN+rVV10 levels of a slab (172 atoms): 82 s on 16 vCPUs (AMD EPYC)."]}